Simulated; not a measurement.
{"about": "The threshold displacement energy is the least kinetic energy that one atom of a crystal has to be given for a defect to be left behind. It decides which ions and electrons damage the crystal in plasma etching, ion implantation and electron microscopy, and it depends strongly on the direction of the kick. This record gathers one atom's thresholds in all the directions that were calculated, each of which has a record of its own. Simulators of implantation and radiation damage take the mean over directions. The damage may be among any of the crystal's elements, and not only the struck one.", "case": "B, bonded to 4 N, in BN (zinc blende structure)", "method": "Born–Oppenheimer molecular dynamics in r²SCAN, in VASP (plane waves to 400 eV, the PAW files B_GW, N_GW_new, the Γ point alone, no spin, and Gaussian smearing of 0.1 eV), in a cell of 184 atoms at the lattice constants of r²SCAN. One atom of the relaxed crystal is given the kick, and our own velocity Verlet integrator moves the atoms on VASP's forces. Friction on the half of the atoms that lie farthest from the kick stands in for the rest of the crystal. A trajectory ends once every atom is back on a site of its own element, though not necessarily its first one, or once the damage has stopped changing. What is left is then relaxed, and counts as damage if an atom is still out of place and the cell lies over 0.5 eV above the perfect one. The kick is raised in strides of 20%, or more while no atom gets far, and the first stride that leaves damage is halved. Where an atom first went over 1.8 bonds and came back, at under two thirds of the threshold, the kicks 9.5% on either side are tried too.", "limits": "The nuclei are classical and start at rest, with no thermal or zero-point motion, which would blur the threshold. The electrons stay in their lowest state without spin, so excited states and doping play no part. The cell as a whole is neutral, though a vacancy and an interstitial in it can take opposite charges. Damage counts as lasting if it's still there at the end, however small the barrier to its healing, so much of it may not survive at room temperature. A stronger kick doesn't always leave more damage, and a narrow window of damage can be missed between the kicks that were tried, or below them.", "tests_of_the_method": "The cell's size, the friction and the rules for ending a trajectory were tested without DFT, on 180 thresholds in eight classical models of Si, diamond, SiC, GaN, CdTe, quartz and MgO, against longer runs in cells of about 4,000 atoms with no friction, and with the damage relaxed in both. Of the thresholds for any damage, 60% were the same and 86% within 20%, but 8% differed by over a factor of 1.5, and those for a vacancy and an interstitial did about as well. In the same models a search in steps of 9.5% found a lower window of damage in a tenth of the cases, a median 30% lower. The PAW files' errors at short range are from two free atoms' energy in r²SCAN, in VASP at 400 eV, less that with all electrons, in PySCF. Of 24 relaxed vacancy–interstitial pairs that were drawn at random (in Al2O3, AlN, GaAs, Ge, MgO, Si3N4, SiC, SiGe, SiO2), and run for 0.5 ps at about 250 K, 24 lasted. ", "lab_check": "In tetrahedral semiconductors this method passed its check against measurements. It sets r²SCAN's least threshold for a vacancy and an interstitial, over 10 to 16 directions, against one study's least threshold for each atom, as measured by irradiation with electrons: Si in Si, 10.4 against 12.9 eV (−19%, Loferski and Rappaport, Phys. Rev. 111, 432 (1958)); Ge in Ge, 9.52 against 14.5 eV (−34%, Loferski and Rappaport, Phys. Rev. 111, 432 (1958)); C in diamond, 31.1 against 35 eV (−11%, Phys. Rev. B 14, 3690 (1976)); C in SiC (3C), 18 against 21 eV (−14%, Limoge, C. R. Physique 9, 370 (2008)); As in GaAs, 10.4 against 10 eV (+4%, Barry et al., IEEE Trans. Nucl. Sci. 37, 1726 (1990)); P in InP, 10.4 against 8 eV (+30%, Massarani and Bourgoin, Phys. Rev. B 34, 2470 (1986)); Ga in GaN, 23.7 against 19 eV (+25%, IEEE Trans. Nucl. Sci. (2002)). The median error is 19%, against a pass mark of 25%. Of the 13 pairs whose measured values differ by a factor of 1.5 or more, 11 are in the right order, against a mark of 80%, and the error in their log ratios is 32% of those ratios' size, against a mark of 50%. Our rule for an empty site was changed after InP's first results had been seen. That is 7 of the 14 atoms that were planned, and the rest were left out for their cost and their little use in chips. Indium in InP wasn't among them, as its two measurements disagree (3 to 4 eV, and 6.7), but our 10.4 eV is at least 55% over both, and with 6.7 the pairs' order would just miss its mark. Our damage may be among any element and has to last only a picosecond or less, whereas a measurement is put down to one element, and sees only defects that last far longer.", "crystal_in_r²SCAN": {"name": "BN (zinc blende structure)", "axes_in_which_directions_are_indexed_Å": {"a": [3.609, 0.0, 0.0], "b": [0.0, 3.609, 0.0], "c": [0.0, 0.0, 3.609]}, "volume_per_atom_Å³": 5.88, "masses_Da": {"B": 10.81, "N": 14.01}, "shortest_distance_between_the_supercell's_images_Å": 11.1, "the_struck_atom's_bonds_Å": {"N": [1.56, 1.56, 1.56, 1.56]}, "the_struck_atom's_Bader_charge": 2.19, "mean_Bader_charges": {"B": 2.19, "N": -2.19}}, "threshold_in_r²SCAN_for_any_lasting_damage": {"least_found": {"eV": 34.2, "direction": "about 3° off [1 0 0], 53° from pointing at a bonded neighbour"}, "mean_over_random_directions": {"eV": 76.6, "standard_error_eV": 14.3, "standard_error_as_percent": 19, "directions": 6, "note": "In 3 of its 6 directions, the kick empties a site of another element, and none of B."}}, "threshold_in_r²SCAN_for_a_vacancy_and_an_interstitial": {"least_found": {"eV": 34.2, "direction": "about 3° off [1 0 0], 53° from pointing at a bonded neighbour"}, "mean_over_random_directions": {"eV": 76.6, "standard_error_eV": 14.3, "standard_error_as_percent": 19, "directions": 6, "note": "In 3 of its 6 directions, the kick empties a site of another element, and none of B."}}, "by_direction_in_r²SCAN": [{"direction": "about 3° off [1 0 0], 53° from pointing at a bonded neighbour", "unit_vector": [0.999, 0.008, -0.052], "for_any_lasting_damage_eV": 34.2, "for_a_vacancy_and_an_interstitial_eV": 34.2}, {"direction": "about 3° off [1 1 1], 3° from pointing at a bonded neighbour", "unit_vector": [0.612, 0.579, 0.538], "for_any_lasting_damage_eV": 37.4, "for_a_vacancy_and_an_interstitial_eV": 37.4, "note": "The site that is emptied is one of N."}, {"direction": "about 3° off [−1 −1 −1], 68° from pointing at a bonded neighbour", "unit_vector": [-0.579, -0.539, -0.612], "for_any_lasting_damage_eV": 59.0, "for_a_vacancy_and_an_interstitial_eV": 59.0}, {"direction": "about 3° off [1 1 0], 38° from pointing at a bonded neighbour", "unit_vector": [0.698, 0.714, -0.051], "for_any_lasting_damage_eV": 84.8, "for_a_vacancy_and_an_interstitial_eV": 84.8, "note": "The site that is emptied is one of N. In this direction the damage was watched three times as long as in others, since that of one kick had healed, or seemed to change, after the usual time."}, {"direction": "random direction 1, along [−1 1 0.2], 43° from pointing at a bonded neighbour", "unit_vector": [-0.699, 0.702, 0.137], "for_any_lasting_damage_eV": 112.0, "for_a_vacancy_and_an_interstitial_eV": 112.0, "note": "The site that is emptied is one of N."}, {"direction": "random direction 2, along [−1 0.15 0.55], 46° from pointing at a bonded neighbour", "unit_vector": [-0.869, 0.134, 0.476], "for_any_lasting_damage_eV": 93.0, "for_a_vacancy_and_an_interstitial_eV": 93.0, "note": "The site that is emptied is one of N."}, {"direction": "random direction 3, along [−1 −0.72 0.65], 11° from pointing at a bonded neighbour", "unit_vector": [-0.719, -0.515, 0.467], "for_any_lasting_damage_eV": 34.2, "for_a_vacancy_and_an_interstitial_eV": 34.2, "note": "The site that is emptied is one of N."}, {"direction": "random direction 4, along [0.34 0.92 −1], 49° from pointing at a bonded neighbour", "unit_vector": [0.245, 0.656, -0.714], "for_any_lasting_damage_eV": 70.8, "for_a_vacancy_and_an_interstitial_eV": 70.8}, {"direction": "random direction 5, along [0.27 −0.77 1], 48° from pointing at a bonded neighbour", "unit_vector": [0.209, -0.595, 0.777], "for_any_lasting_damage_eV": 112.0, "for_a_vacancy_and_an_interstitial_eV": 112.0}, {"direction": "random direction 6, along [1 1 0.17], 28° from pointing at a bonded neighbour", "unit_vector": [0.7, 0.704, 0.12], "for_any_lasting_damage_eV": 37.4, "for_a_vacancy_and_an_interstitial_eV": 37.4, "note": "In this direction the damage was watched three times as long as in others, since that of one kick had healed, or seemed to change, after the usual time.", "notes_on_the_results": {"doubts": ["The damage at 39.1 eV lies in a narrow window, since the next stronger kick that was tried, 42.8 eV, left none."]}}], "structures": {"about": "Lengths are in Å, positions are Cartesian, and atoms are counted from 0.", "primitive_cell": {"symbols": ["B", "N"], "cell": [[0.0, 1.8044, 1.8044], [1.8044, 0.0, 1.8044], [1.8044, 1.8044, 0.0]], "positions": [[0.0, 0.0, 0.0], [0.9022, 0.9022, 0.9022]]}, "struck_atom_of_the_primitive_cell": 0, "supercell_in_primitive_vectors": [[5, -2, -3], [3, 3, -2], [4, -2, 2]], "struck_atom_of_the_supercell": {"number": 0, "starts_at": [0.0, 0.0, 0.0]}}, "run_times": ["a leg of a r²SCAN trajectory in VASP, 160 runs (184 atoms): 208 to 3,739 s each on 32 vCPUs (AMD EPYC, Intel Xeon).", "r²SCAN relaxation after a trajectory, in VASP, 17 runs (184 atoms): 197 to 870 s each on 32 vCPUs (AMD EPYC, Intel Xeon)."]}